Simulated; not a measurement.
{"formula": "Mg16Al12Ge", "space_group": "Cm", "property": "orbital make-up of the electronic states", "method": {"name": "r²SCAN, with Löwdin's projections of the states", "program": "our DFT code", "known_error": "In our tests on 61 crystals, our DFT code and VASP agreed within 0.05 eV on a centre and 1 point on a share nine times in ten, but another choice of orbitals often changes a share by 10 to 60% of itself, and typically moves a centre by 0.1 eV, or by 0.3 for an early metal's d and 0.7 for a metal's p."}, "notes": ["Our DFT code projects the states on free atoms' orbitals, made orthogonal by Löwdin's method, and our own script averages over energy, so counts and shares are approximate.", "A shell's centre is the mean energy of the middle 80% of its filled states, over all its element's atoms, and its marks are the means around their 10% and 90% points. Its count includes its share of the bonds, so a formally empty shell has one too.", "Energies are from the Fermi level, and states are counted down to −17 eV. A shell may have gaps between its marks, so its centre is a mean and needn't be a level. Weight in a distant band can pull a mark far out, and the centre too.", "Densities of states are of both spins, and are converged to about 5%, except beside narrow peaks and in dips. Those at the Fermi level are averaged over about 0.1 eV, so beside a steep edge they take in its tail."], "caution": "Some of these results are doubtful; see the notes after them.", "structure": {"cell": {"a": 10.422, "b": 14.558, "c": 9.025, "beta": 123.9}, "sites": [["Mg", "2a", 0, 0, 0], ["Mg", "2a", 0.0036, 0, 0.3482], ["Mg", "2a", 0.3144, 0, 0.0554], ["Mg", "2a", 0.358, 0, 0.6756], ["Mg", "4b", 0.0187, 0.3111, 0.6625], ["Mg", "4b", 0.0438, 0.3664, 0.3529], ["Mg", "4b", 0.2025, 0.2023, 0.0266], ["Mg", "4b", 0.3309, 0.3228, 0.357], ["Mg", "4b", 0.3492, 0.3399, 0.7473], ["Mg", "4b", 0.4475, 0.1536, 0.9481], ["Al", "2a", 0.6416, 0, 0.1791], ["Al", "2a", 0.8248, 0, 0.5347], ["Al", "4b", 0.0981, 0.0936, 0.7128], ["Al", "4b", 0.1846, 0.1866, 0.528], ["Al", "4b", 0.2337, 0.4062, 0.9922], ["Al", "4b", 0.2672, 0.0922, 0.3321], ["Al", "4b", 0.4986, 0.3132, 0.1604], ["Ge", "2a", 0.6601, 0, 0.6853]], "relaxed_in": "r²SCAN", "starting_structure": "a calculated one from the Alexandria database"}, "values": {"filled_shells": {"Al 3p": {"electrons_per_atom": 3.0, "centre_eV": -3.31, "lower_mark_eV": -6.8, "upper_mark_eV": -0.9}, "Ge 4s": {"electrons_per_atom": 1.7, "centre_eV": -8.2, "lower_mark_eV": -10.2, "upper_mark_eV": -2.0}, "Ge 4p": {"electrons_per_atom": 3.4, "centre_eV": -3.32, "lower_mark_eV": -6.4, "upper_mark_eV": -0.8}}, "states_at_the_fermi_level_per_eV_per_atom": 0.36, "mean_states_per_eV_per_atom_in_ranges_from_the_fermi_level": {"−1.5 to 0 eV": 0.34, "−0.3 to 0 eV": 0.33, "0 to 0.3 eV": 0.37, "0 to 1.5 eV": 0.41}, "shares_at_the_fermi_level_percent": {"Al 3p": 38, "Ge 4p": 4, "Ge 4s": 1, "the rest": 57}, "states_at_the_fermi_level_per_eV_per_atom_of_its_element": {"Al 3p": 0.33, "Ge 4s": 0.12, "Ge 4p": 0.41}}, "ground_state": {"method": "r²SCAN", "program": "our DFT code", "energy_above_hull_meV_per_atom": 40, "magnetic_order": "none"}, "notes_on_the_results": {"notes": ["Within 1.5 eV of the Fermi level the density of states, per eV and atom and averaged over about 0.1 eV, is highest (0.44) at the upper end of that range. Within 1.5 eV of the Fermi level it is lowest (0.29) at −0.60 eV.", "The rest of the states lies in shells that aren't named, such as most elements' outer s, or in no orbital, as between the atoms. At the Fermi level it is so large that the named shells are a poor description. Most metals' empty p shells aren't projected on, so their neighbours' counts and shares take in part of that weight."]}, "run_times": {"this_property": ["Our DFT code, r²SCAN single point with density of states (29 atoms, 5×5×5 k-mesh, 9×9×9 k-mesh for the density of states): 3.0 min on 16 vCPUs (AMD EPYC)."]}}